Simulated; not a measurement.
{"formula": "As2Se2S", "space_group": "C2/m", "property": "point defect", "of": {"defect": "Ge on As's site", "site": ["As", "4i", 0.1076, 0, 0.4223]}, "method": {"name": "r²SCAN+rVV10 supercell at one k-point, searched from several starting structures in PBEsol, corrected for its size, and set against HSE06's band edges", "program": "VASP 6.6.1, with our DFT code for the band edges and the permittivity, and pydefect 0.10.1 for the correction", "known_error": "Twenty donors' levels were 0.15 eV from measured ones on average, but the seven deeper than 0.1 eV were 0.4 off and the worst 1.4; formation energies were 0.5 eV off for Schottky and Frenkel pairs, nearly all in halides, and a like calculation of neutral oxygen vacancies was 0.8 eV off."}, "notes": ["Only the nearest neighbours are listed, so longer bonds may be left out."], "caution": "Some of these results are doubtful; see the notes after them.", "values": {"host_band_gap_eV": 1.11, "stable_charges": [0, -1], "transition_levels": [{"charges": "0/-1", "above_valence_band_eV": 0.0, "below_conduction_band_eV": 1.11, "kind": "shallow acceptor"}], "formation_energy_with_fermi_level_at_valence_band_top_eV": {"+1": 1.0, "0": 0.92, "-1": 0.93}, "formation_energy_with_fermi_level_in_mid_gap_eV": 0.37, "growth_for_these_energies": {"favours_the_defect": "most", "chemical_potentials_from_elements_at_0_K_eV": {"Ge": -0.63, "As": -0.04}, "in_equilibrium_with": ["the phases into which the crystal would decompose, in its place", "solid As₂Se₃ from the Materials Project", "solid As₂SeS₂ from our own calculations", "solid As₄S₄ from the Materials Project", "solid GeS₂ from the Materials Project"]}}, "structure": {"cell": {"a": 13.73, "b": 3.672, "c": 9.455, "beta": 95.85}, "sites": [["As", "4i", 0.1076, 0, 0.4223], ["As", "4i", 0.2938, 0, 0.8689], ["Se", "4i", 0.2672, 0, 0.3302], ["Se", "4i", 0.4758, 0, 0.7204], ["S", "4i", 0.1431, 0, 0.9568]], "relaxed_in": "r²SCAN+rVV10", "starting_structure": "a calculated one, made by putting other elements into a structure from the Materials Project or the Crystallography Open Database and relaxing it with the learned potential PET-OMat"}, "ground_state": {"method": "r²SCAN+rVV10", "program": "our DFT code", "energy_above_hull_meV_per_atom": 36, "magnetic_order": "none"}, "notes_on_the_results": {"notes": ["Charges from +1 to −1 were calculated, in a supercell of 50 atoms whose images lie 9.5 Å apart. There, at one mean-value k-point, away from Γ, VASP relaxed ten defect structures with PBEsol, and then, with r²SCAN+rVV10, the best at each charge that the defect held. A relaxation stops, often at its first step in the second functional, once it is predicted to gain under 4 meV more in the first or 8 meV in the second, and that gain is counted. One that runs out of steps may have up to 50 meV left. The size correction (after Kumagai and Oba) uses a static permittivity of 11 to 180 by axis. Of two sites it is on the one that is lowest at a charge of −1, by 0.09 eV in PBEsol. Its other charges were started only there, and on another site its levels may differ.", "Aligned by the mean electrostatic potential, HSE06's valence-band top lies 0.15 eV below r²SCAN+rVV10's, and its conduction-band bottom 0.18 eV above r²SCAN+rVV10's, whose gap is 0.77 eV with the supercell's settings. Unless it is said below, a deep level stays put while those edges move, so its depth changes by that edge's shift.", "The level (0/−1) is shallow: no deeper state of its hole was found by a search that began in PBEsol, and a hydrogen-like model with a calculated band mass of 0.48 free-electron masses binds it by under 0.01 eV. No positive state was found to be stable in the gap (though the crossing (+1/−1) lies only 0.04 eV inside the valence band).", "At a charge of −1, it has 3 Se at 2.57 Å and 1 As at 3.02 Å, where As had 3 Se at 2.44 to 2.49 Å.", "At a charge of +1 it or the atoms near it can rearrange, but the best such structure that was found misses being stable by 0.08 eV where it comes nearest: it has 5 Se at 2.36 to 2.82 Å, where As had 3 Se at 2.44 to 2.49 Å, and lies 0.6 Å off the site.", "These energies put the crystal 36 meV per atom above its competing phases of other formulas, so it is taken as level with them, which narrows the chemical potentials' range or fixes them.", "With the Fermi level less than 0.18 eV below the conduction-band bottom its energy is below zero, so it would form until it had pushed the Fermi level back.", "The remaining notes are on the crystal's structure and ground state.", "Another structure of this formula, one from our own calculations in space group P1, whose strongest bonds, judged by their lengths, form layers, lies 34 meV per atom below the crystal.", "At its size, the gap in r²SCAN+rVV10 is typically 20 to 40% too narrow, by our tests, and can be under half the real one."]}, "run_times": {"this_property": ["Our DFT code, r²SCAN single point, 2 runs (10 atoms): 9 s (40 k-points) and 16 s (160 k-points) on 4 vCPUs (AMD EPYC).", "Our DFT code, r²SCAN single point with band energies (10 atoms, 108 k-points, bands at 159 k-points): 14 s on 16 vCPUs (AMD EPYC).", "Our DFT code, r²SCAN single point with band energies, 4 runs (10 atoms): from 14 s (108 k-points, bands at 20 k-points) to 19 s (96 k-points, bands at 4 k-points) on 4 vCPUs (AMD EPYC), summing to 66 s.", "Our DFT code, HSE06 single point with band energies (10 atoms, 81 k-points, bands at 10 k-points): 3.9 min on 16 vCPUs (AMD EPYC).", "Our DFT code, r²SCAN DFPT Γ-point phonons, permittivity and Born charges with their ground state (10 atoms, 108 k-points, 525-point k-mesh for the density and further k-points of its own for the field's response): 4.3 min on 16 vCPUs (AMD EPYC).", "Our DFT code, r²SCAN DFPT Γ-point phonons with their ground state (10 atoms, 432 k-points): 2.0 min on 16 vCPUs (AMD EPYC).", "pydefect, finite-size charge corrections, 9 runs: 3 to 4 s each on 4 vCPUs (AMD EPYC), summing to 30 s.", "Its runs, timed or not, include those on the perfect crystal, and any on an element, but not those behind its hull of competing phases."]}}